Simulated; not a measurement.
{"formula": "YPdTl", "space_group": "P-62m", "property": "plasma frequency and Fermi velocity", "method": {"name": "r²SCAN", "program": "The DFT code and BoltzTraP2 26.3.1", "known_error": "In our tests on 28 metals, its plasma frequencies missed the measured ones by 13% in the median and were mostly too high, most of all in the magnets Fe and FeSn, at 1.7 and 2.6 times the measured."}, "notes": ["BoltzTraP2 interpolated the bands from 1525 irreducible k-points. The sums over the Fermi surface are at 300 K, without spin–orbit coupling. The plasma frequency is Drude's, unscreened. All electrons are taken to have one mean free path λ, which isn't calculated. Correlations that make electrons heavier are left out."], "caution": "The crystal's structure or ground state is in some doubt; see the notes after the results.", "values": {"plasma_frequency_eV": 3.58, "rms_fermi_velocity_1e5_m_per_s": 3.67, "resistivity_times_mean_free_path_1e-16_ohm_m2": 18.0, "lowest_plasma_frequency_eV": 2.66, "highest_plasma_frequency_eV": 4.92, "resistivity_times_mean_free_path_along_best_axis_1e-16_ohm_m2": 9.8, "resistivity_times_mean_free_path_along_worst_axis_1e-16_ohm_m2": 31.0}, "structure": {"cell": {"a": 7.805, "c": 3.778}, "sites": [["Y", "3f", 0.403, 0, 0], ["Pd", "1a", 0, 0, 0], ["Pd", "2d", "1/3", "2/3", 0.5], ["Tl", "3g", 0.7327, 0, 0.5]], "relaxed_in": "r²SCAN", "starting_structure": "a calculated one from the Materials Project"}, "ground_state": {"method": "r²SCAN", "program": "dft", "energy_above_hull_meV_per_atom": 0, "magnetic_order": "none"}, "notes_on_the_results": {"notes": ["The plasma frequency is 2.66 eV in the ab plane and 4.92 along c, with a root mean square of 3.58. On their own k-mesh, these sums have 0.81 states per eV and atom at the Fermi level.", "The resistivity times λ is 31.0 × 10⁻¹⁶ Ω m² in the ab plane and 9.80 along c, with a harmonic mean of 18.0.", "The remaining notes are on the crystal's structure and ground state.", "Learned potentials relaxed some other structures of this formula and put them higher, and DFT didn't calculate them, so one may still be lower."]}, "run_times": {"this_property": ["r²SCAN single point with band energies (9 atoms, 275 k-points, bands at 49 k-points): 18 s on 4 vCPUs (AMD EPYC).", "r²SCAN single point with band energies, 8 runs (9 atoms, 275 k-points): from 12 s (bands at 108 k-points) to 67 s (bands at 1,525 k-points) on 16 vCPUs (AMD EPYC), summing to 3.4 min.", "BoltzTraP2, band interpolation and Boltzmann transport, 5 runs (9 atoms, 6 bands): from 7 s (108 irreducible k-points) to 32 s (1,525 irreducible k-points) on 4 vCPUs (AMD EPYC), summing to 68 s.", "Together these used 60 vCPU-minutes."]}}